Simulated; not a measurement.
{"formula": "Ag2IrO5", "space_group": "C2/c", "property": "Bader charges", "method": {"name": "r²SCAN, with Bader's analysis of the density", "program": "our DFT code", "known_error": "In our tests on over 100 crystals, our DFT code's and VASP's mean charges of an element differed by 0.01 e in the median, and by about 0.3 e at most, in perchlorates, where our DFT code's match a calculation with all the electrons."}, "notes": ["Sites are numbered by element in the order of the structure's list, and are given only where an element's atoms differ by 0.05 e or more.", "A Bader charge is not an oxidation state: in a salt it's usually smaller, and in an alloy it also counts how the atoms share the space.", "Our own script averages the atoms' charges, and gives any maximum of the density on a bond between two like atoms of a non-metal or metalloid to those atoms.", "Electrons between the atoms, as in an electride, count as an atom's unless the density has a maximum there.", "The values leave out spin–orbit coupling."], "caution": "The crystal's structure or ground state is in some doubt; see the notes after the results.", "structure": {"cell": {"a": 10.816, "b": 5.222, "c": 7.288, "beta": 109.47}, "sites": [["Ag", "8f", 0.1473, 0.4922, 0.317], ["Ir", "4a", 0, 0, 0], ["O", "4e", 0, 0.1002, 0.25], ["O", "8f", 0.1243, 0.27, 0.04], ["O", "8f", 0.1405, 0.2345, 0.5901]], "relaxed_in": "r²SCAN", "starting_structure": "a calculated one from the Alexandria database"}, "values": {"mean_charges_e": {"Ag": 1.01, "Ir": 2.31, "O": -0.87}, "charges_of_unlike_sites_e": {"O1": -0.93, "O2": -0.85, "O3": -0.85}, "mean_basin_volumes_Å3": {"Ag": 15.2, "Ir": 10.5, "O": 11.2}}, "ground_state": {"method": "r²SCAN", "program": "our DFT code", "energy_above_hull_meV_per_atom": 69, "magnetic_order": "none"}, "notes_on_the_results": {"notes": ["The remaining notes are on the crystal's structure and ground state.", "By the formula's charges, there are holes on its Ag or its anions, which r²SCAN may spread too far. So the real crystal may have moments or a gap, as most other salts with such holes do in our calculations."]}, "run_times": {"this_property": ["Our DFT code, r²SCAN single point with Bader charges (16 atoms, 480 k-points): 19 s on 16 vCPUs (Intel Xeon)."]}}